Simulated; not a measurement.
{"formula": "C4H6N10", "space_group": "P2_1/c", "property": "effective masses", "method": {"name": "r²SCAN+rVV10 without spin–orbit coupling or phonons, as the bare bands' conductivity masses, averaged over each edge's carriers at 300 K", "program": "The DFT code and BoltzTraP2 26.3.1"}, "notes": ["A carrier's mass is the harmonic mean over directions.", "The distance to the next band is the least at one k-point, among the states within 0.1 eV of the edge.", "Coordinates of k are in the reciprocal axes of the conventional cell."], "caution": "The crystal's structure or ground state is in some doubt; see the notes after the results.", "values": {"electron_mass_mₑ": 6.7, "electron_masses_by_direction_mₑ": {"at 4° from the normal to the bc plane": 3.5, "along b": 9.1, "at 4° from c": 20}, "electron_density_of_states_mass_mₑ": 7.1, "effective_density_of_conduction_states_at_300_K_per_cm3": 4.7e+20, "conduction_bottom_at": "Γ", "distance_to_the_next_conduction_band_eV": 0.0, "hole_mass_mₑ": 4.0, "hole_masses_by_direction_mₑ": {"at 12° from a": 2.1, "along b": 4.9, "at 12° from the normal to the ab plane": 12}, "hole_density_of_states_mass_mₑ": 5.7, "effective_density_of_valence_states_at_300_K_per_cm3": 3.4e+20, "valence_top_at": "near k = (0.05, 0, 0.2)", "distance_to_the_next_valence_band_eV": 0.0}, "structure": {"cell": {"a": 3.461, "b": 12.066, "c": 8.725, "beta": 105.26}, "sites": [["C", "4e", 0.2222, 0.215, 0.3727], ["C", "4e", 0.2764, 0.1112, 0.8863], ["H", "4e", 0.0729, 0.0532, 0.3286], ["H", "4e", 0.217, 0.7244, 0.3603], ["H", "4e", 0.3599, 0.0839, 0.5165], ["N", "4e", 0.0186, 0.1283, 0.7455], ["N", "4e", 0.0131, 0.7397, 0.7616], ["N", "4e", 0.2678, 0.1055, 0.4006], ["N", "4e", 0.3751, 0.0039, 0.9322], ["N", "4e", 0.4121, 0.2051, 0.9688]], "relaxed_in": "r²SCAN+rVV10", "starting_structure": "a measured one from the Crystallography Open Database"}, "ground_state": {"method": "r²SCAN+rVV10", "program": "dft", "energy_above_hull_meV_per_atom": 182, "magnetic_order": "none"}, "notes_on_the_results": {"notes": ["The valence band comes within 0.02 eV of its top at Γ too.", "The remaining notes are on the crystal's structure and ground state.", "In our tests on crystals of molecules, so narrow a gap in r²SCAN+rVV10 was typically 25 to 40% narrower than HSE06's, which may itself be too narrow."], "on_the_method": {"known_error": "We have no test on crystals of molecules or on bands as narrow as its electrons' and holes', whose masses depend strongly on the functional, and whose real carriers often hop as small polarons."}}, "run_times": {"this_property": ["r²SCAN+rVV10 single point with band energies, 6 runs (40 atoms, 28 k-points): from 8 s (bands at 2 k-points) to 21 s (bands at 206 k-points) on 16 vCPUs (AMD EPYC), summing to 87 s.", "BoltzTraP2, band interpolation and Boltzmann transport (40 atoms, 4 bands, 375 irreducible k-points): 4 s on 4 vCPUs (AMD EPYC).", "Together these used 23 vCPU-minutes."]}}